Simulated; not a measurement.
{"formula": "RbP4N7", "space_group": "Pnma", "property": "lattice thermal conductivity", "of": {"temperature_K": 600}, "method": {"name": "the phonons' Boltzmann equation with three-phonon, four-phonon and isotope scattering, and wave-like tunnelling between branches, on forces from r²SCAN", "program": "The DFT code, phono3py 4.13 and FourPhonon 1.3, with our own scripts for the force constants", "known_error": "Our test against measurement left out runs that failed such a check."}, "notes": ["The crystal is taken as perfectly ordered, and any mixing of its elements on one kind of site, as in a solid solution, would usually lower the conductivity, and greatly if their masses differ widely.", "An element's sites are numbered in the order in which the structure lists them.", "Wavevectors q are in the reciprocal axes of the conventional cell.", "The remaining notes are on the crystal's structure and ground state.", "The gap in r²SCAN is typically 20 to 30% too narrow, by our tests."], "caution": "Some of these results are doubtful; see the notes after them.", "structure": {"cell": {"a": 9.913, "b": 12.34, "c": 4.695}, "sites": [["Rb", "4c", 0.1476, 0.25, 0.2273], ["P", "8d", 0.0885, 0.6301, 0.2143], ["P", "8d", 0.1567, 0.4999, 0.7217], ["N", "4c", 0.3714, 0.25, 0.7967], ["N", "8d", 0.0601, 0.1005, 0.6802], ["N", "8d", 0.1137, 0.6059, 0.8842], ["N", "8d", 0.2004, 0.5439, 0.3863]], "relaxed_in": "r²SCAN", "starting_structure": "a calculated one from the Materials Project"}, "values": {"conductivity_W_per_m_K": null}, "ground_state": {"method": "r²SCAN", "program": "dft", "energy_above_hull_meV_per_atom": 0, "magnetic_order": "none"}, "notes_on_the_results": {"notes": ["The conductivity isn't settled, since the mesh of phonons is too coarse for it.", "The solution itself came to 5.39 W/(m K), as a mean over directions. That and the figures below may be far off, and count as no values. The force constants were fitted to the forces in 36 randomly displaced supercells, with Born charges found by perturbation theory with r²SCAN.", "By direction, the solution came to 4.60 W/(m K) along a, 4.70 along b and 6.87 along c.", "The heat capacity is 2.85 MJ/(m³ K). In displacements as large as classical thermal motion's, the cubic forces are 16% of the harmonic ones. The strongest bonds set that figure, which says little of a loosely held atom. Over all the modes, most of which carry little heat, the phonons' widths are on average 1.6% of their frequencies. Four-phonon collisions make 11% of the scattering of those that carry the heat.", "Half of the heat is carried by phonons below 141 cm⁻¹, and nine tenths below 430, in a spectrum that reaches 1362 and whose widest gap runs from 1008 to 1182. Half is carried by free paths of over 9.7 nm, in modes that hold 1.7% of the heat capacity. Half is carried by phonons that are faster than 3.2 km/s, and half by those that live longer than 3.5 ps. These medians follow whichever modes still carry the heat, so more scattering can raise them.", "By frequency, in steps of 100 cm⁻¹ from zero, the shares of the heat are 43, 17, 19, 9, 5 and 2%, with 5% above 600. By branch, counted from the lowest at each wavevector, the first 6 carry 17, 20, 5, 0, 0 and 1%, and the other 138 together 57%.", "These are the 8 modes with the largest shares of the heat on this mesh of 81 wavevectors, each with its number of equivalent wavevectors, its frequency, speed and lifetime, and their joint share: branch 2 at q = (0, 0, 1/9), ×2, 42 cm⁻¹, 5.0 km/s, 55 ps, 7.5%; branch 1 at q = (0, 0, 1/9), ×2, 39 cm⁻¹, 4.8 km/s, 30 ps, 3.9%; branch 1 at q = (0, 1/3, 0), ×2, 44 cm⁻¹, 4.7 km/s, 20 ps, 3.1%; branch 2 at q = (0, 1/3, 0), ×2, 45 cm⁻¹, 4.7 km/s, 18 ps, 2.9%; branch 3 at q = (0, 0, 1/9), ×2, 67 cm⁻¹, 6.6 km/s, 11 ps, 2.7%; branch 1 at q = (0, 1/3, 1/9), ×4, 59 cm⁻¹, 3.9 km/s, 14 ps, 2.6%; branch 1 at q = (1/3, 0, 0), ×2, 57 cm⁻¹, 4.3 km/s, 14 ps, 2.5%; branch 2 at q = (1/3, 0, 0), ×2, 58 cm⁻¹, 4.7 km/s, 12 ps, 2.5%. The modes nearest Γ also stand for the longer waves that the mesh misses, so their shares, and those of the lowest frequencies, depend on the mesh.", "It would be 11% higher without four-phonon scattering, 1% higher with one isotope of each element, and the same by relaxation times, which treat every collision as resisting the flow. Tunnelling between modes gives 16% of it, or 0.86 W/(m K), which is left out of the shares of the heat above. Our own correction for the longest sound waves, which phono3py's mesh samples poorly, gives 11% of the conductivity. In grains of 100 nm, whose walls scatter every phonon, it is 4.34 W/(m K), or 81% as much. That includes 0.87 W/(m K) of tunnelling, which was calculated again with the walls' scattering added to the modes' widths. Of the heat in those grains, tunnelling aside, half is carried below 200 cm⁻¹ and nine tenths below 470, and the lowest three branches carry 28%. With tunnelling, the conductivity within such a grain is 3.97 W/(m K) along a, 3.88 along b and 5.17 along c. Tunnelling isn't calculated again for the mean values without four-phonon scattering and with one isotope of each element, but is held at 0.86 W/(m K).", "By the fitted force constants, the lowest optical mode at Γ is 80 cm⁻¹, with 92% of its kinetic energy on Rb; and the lowest mode of the waves that double the cell, at q = (0, 1/2, 0), is 64 cm⁻¹, moving the atoms mostly along c, with 45% of its kinetic energy on Rb, 31% on P (16% on P2 and 15% on P1) and 24% on N. A mode can be low because its atoms are heavy, so these shares needn't show which atom is held most loosely.", "A separate calculation of its harmonic spectrum, by frozen waves, found no imaginary mode at its own wavevectors.", "The remaining notes are on the crystal's structure and ground state.", "Learned potentials relaxed some other structures of this formula and put them higher, and DFT didn't calculate them, so one may still be lower."]}, "run_times": {"this_property": ["Drawing of randomly displaced supercells: 5 s on 4 vCPUs (AMD EPYC).", "r²SCAN single point, 40 runs: from 10 s (144 atoms, 2 k-points) to 39 s (144 atoms, 2×2×2 k-mesh) on 16 vCPUs (AMD EPYC), summing to 13 min.", "r²SCAN DFPT permittivity and Born charges with their ground state (48 atoms, 16 k-points, further k-points of its own for the field's response): 33 s on 16 vCPUs (AMD EPYC).", "phono3py and FourPhonon, phonon Boltzmann transport with three-phonon scattering and randomly sampled four-phonon processes, after a fit of force constants to given forces (48 atoms, 81 three-phonon q-points): 11 min on 16 vCPUs (AMD EPYC).", "Together these used 6.6 vCPU-hours."]}}